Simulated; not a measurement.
{"reaction": "[Fe(CH₃N₅)₂(OH)₂(H₂O)₂]⁺ ⇌ [Fe(CH₂N₅)(CH₃N₅)(OH)₂(H₂O)₂] + H⁺", "what": "Loss of a proton from Fe(III) with 2 × 5-aminotetrazolate, at a net charge of +1", "ligand": {"name": "5-aminotetrazolate", "as_a_neutral_molecule": "CH₃N₅", "SMILES_without_its_movable_protons,_and_with_its_donors_numbered": "Nc1[n-:1][n:2][n:3][n:4]1"}, "about": "An equilibrium in water at 25 °C and infinite dilution, of the sort that decides what wet etches, cleans and polishes dissolve and keep in solution. A complex here has one central atom, and is given in its lowest form found, with whatever number of bound waters that has. Ions and ligands are crossed to fill series, so many of these species would really precipitate, polymerise or react further, or form too slowly to be seen, and none of that is considered.", "series": ["Loss of a proton from M(III) with 2 × 5-aminotetrazolate, at a net charge of +1", "Loss of a proton from Fe(III) with 2 × L, at a net charge of +1", "Loss of a proton from Fe(III) with n × 5-aminotetrazolate, at a net charge of +3 − n", "Loss of a proton from Fe(III) with 2 × 5-aminotetrazolate, at a net charge of q"], "method": {"solvent": "There are two models of the water, both inside a continuum. The fuller one gives each solute 12 explicit outer waters, beyond any that are bound to its centre. The other has no outer waters. The continuum has no hydrogen bonds, and hydrates small or highly charged ions too weakly, so without outer waters a reaction that neutralises charge is often too favourable by many powers of ten.", "structures": "The learned potential OrbMol-v2, with a cheap continuum and corrections from DFT, searched the number of bound waters, the donors, the protons' places, the shape and the conformation. The lowest forms were then relaxed in B3LYP-D4 by PySCF, in C-PCM water with SMD's radii, with def2-SVP on H to F, def2-TZVP on heavier atoms (less the main groups' f functions), and diffuse functions on N, chalcogens and halogens. They were ranked by their free energy in ωB97M-V, the main method, less 8 kJ/mol for each bound water, which is our estimate of its gain from outer waters. The lowest was given outer waters, as were any close second and any likely form with one or two more bound waters, which may last only among outer ones. The lowest of those was then taken, by that method and the potential's vibrations, or by DFT's own where those were in doubt. It's used in every method. The model with no outer waters uses the form from which that cluster was begun, which needn't be its own lowest. Except under its clusters, a species is described below as it is with no outer waters.", "outer_waters": "The learned potential searched about 250 arrangements of the outer waters on that form, and B3LYP-D4 relaxed the whole of the likeliest cluster in which the solute keeps its protons and ligands. Its vibrations are from one-sided differences of DFT's forces, less the potential's estimate of their anharmonic error. A solute X has the chemical potential of X(H₂O)₁₂, less that of (H₂O)₁₂ at a twelfth of the liquid's concentration. One minimum so stands for the liquid's many arrangements. Bound waters may come off as it relaxes, which leaves more than 12 outer ones, and those further ones are subtracted at water's own chemical potential. The solute's conformation isn't searched again among the waters, so it may keep an inner hydrogen bond that they would really open. A free ligand, or an ion with only water's ligands, usually has the mean of two or three independent searches. Any CCSD(T) value with outer waters is ωB97M-V's, plus what CCSD(T) changes in the reaction without them, in which each proton is for this counted as H₃O⁺ less H₂O. There is none if a species has another form among the waters.", "free_energies": "All methods share the terms for nuclear motion: a rigid rotor with B3LYP-D4's unscaled harmonic vibrations, from differences of its forces, with Grimme's free-rotor entropy for modes under about 100 cm⁻¹. Small imaginary wavenumbers, which waters' nearly free turns often give, count as real. The terms include the spin's multiplicity and the symmetry number, which for a complex and its clusters is that of its donors on the nearest ideal polyhedron, halved if it's chiral and its ligand isn't. A linear complex has the whole molecule's, if that is larger. Other forms, conformers and orbital degeneracy aren't counted. Solutes are at 1 mol/L, and water is the pure liquid.", "stand_ins": "So it searched again, with a closed-shell element standing in for the centre, for the forms of [Fe(CH₃N₅)₂(OH)₂(H₂O)₂]⁺, and for the forms of [Fe(CH₂N₅)(CH₃N₅)(OH)₂(H₂O)₂]. DFT relaxed both results with the real element, and the second was taken if it was clearly lower or a new form.", "energies": "Final energies are single points by PySCF, in the def2-TZVPD basis with density fitting, in SMD's continuum of water at 25 °C, with SMD18's radii for Br and I and at least 2 Å for each metal. Elements past Kr have def2's scalar-relativistic core potentials, and there is no other relativity, no spin–orbit coupling and no counterpoise correction. The second continuum is C-PCM, with 1.2 times the van der Waals radii (1.32 Å for H, and at least 2.4 Å for metals) and no surface tensions. The values in a vacuum are on the same structures. There most ions with two or more negative charges don't bind their last electrons, which only the basis holds in. Open shells are unrestricted. Several fillings of the centre's open shell were tried where its levels lie close.", "water": "With outer waters, a water molecule's chemical potential is the step from (H₂O)₁₂ to (H₂O)₁₃, by the means of about 16 searches of each. Without them, it's that of one molecule in the continuum, at 55.34 mol/L.", "protons": "With outer waters, the proton's chemical potential is calculated, as the step from (H₂O)₁₂ to H⁺(H₂O)₁₂. Without them it isn't calculated: its hydration free energy is −1112.5 kJ/mol, which Tissandier and colleagues derived from measurements (as given by Kelly, Cramer and Truhlar, J. Phys. Chem. B 111, 408).", "properties": "Charges, spins and Wiberg's bond orders are of ωB97M-V's orbitals in SMD, in intrinsic atomic orbitals that are built on the free atoms' Hartree–Fock orbitals. The frontier levels are that calculation's too, where the lowest empty one is often a diffuse state, and the dipole is about the centre of mass.", "tests": "Of 464 species that were searched again with twice the starts, 13 came out over 14 kJ/mol lower with outer waters, which is 2.5 powers of ten in a constant, and 13 as much higher. The largest fall was 25 kJ/mol. Of 925 searches of outer waters on ions that had several, 1 ended over 25 kJ/mol above their middle one, or the lower of two. Such a stray is left out, but wouldn't be noticed in a complex with a ligand, which nearly always has only one. In 189 reactions with no outer waters, ωB97M-V/def2-QZVPPD was 2.9 kJ/mol from the main method on average (4.2% of their free energies' mean size). In 189 reactions with no outer waters, ωB97M-V by Psi4 was 0.9 kJ/mol from the main method on average (1.3% of their free energies' mean size).", "runs": "The runs below include those on rival forms, whose warnings needn't apply to the forms that are used."}, "results": [{"model": "with 12 outer waters", "equation": "[Fe(CH₃N₅)₂(OH)₂(H₂O)₂]⁺ ⇌ [Fe(CH₂N₅)(CH₃N₅)(OH)₂(H₂O)₂] + H⁺", "known_error": "Against 183 pKa values of complexes and oxoacids that were measured, or follow from measured constants, ωB97M-V's values with 12 outer waters were 1.6 powers of ten off on average (26% of their mean size), with a mean error of −0.3. The other methods' average misses were: PBE0-D3(BJ) 2.2, r²SCAN-D4 2.6, CCSD(T) 2.1 (on 81). Between like-charged cases that differ only in the ion or the ligand, the 1548 changes were off by 55% of their measured mean size, and 90% of the 1221 of a power of ten or more had the right sign. Within one oxidation state, the 563 changes were off by 80% of their measured mean size, and 85% of the 362 of a power of ten or more had the right sign. The check of ωB97M-V, whose marks were 2 powers of ten, 50% and 85%, was missed. For the 50 with this case's charges, the mean error was −0.1, with a standard deviation of 2.5. For the 3 with this ion, the mean error was +0.8. Too few have this ligand to give an error for those.", "scatter": "Independent searches of one solute's outer waters scatter by about 6 kJ/mol, which here is a standard deviation of about 1.4 in the value.", "pKa": {"ωB97M-V": 3.9, "PBE0-D3(BJ)": 3.2, "r²SCAN-D4": 3.3}, "agreement": "The 3 methods agree in sign, and span 0.7, or 18% of ωB97M-V's value. They share the structures and the model of the water, whose errors aren't in that spread."}, {"model": "with no outer waters", "equation": "[Fe(CH₃N₅)₂(OH)₂(H₂O)₂]⁺ ⇌ [Fe(CH₂N₅)(CH₃N₅)(OH)₂(H₂O)₂] + H⁺", "known_error": "Against 184 pKa values of complexes and oxoacids that were measured, or follow from measured constants, ωB97M-V's values with no outer waters were 3.7 powers of ten off on average (61% of their mean size), with a mean error of −1.6. The other methods' average misses were: PBE0-D3(BJ) 3.7, r²SCAN-D4 3.6, LC-ωPBE-D3(BJ) 3.8, CCSD(T) 4.3 (on 98). Between like-charged cases that differ only in the ion or the ligand, the 1583 changes were off by 91% of their measured mean size, and 87% of the 1256 of a power of ten or more had the right sign. Within one oxidation state, the 564 changes were off by 118% of their measured mean size, and 85% of the 363 of a power of ten or more had the right sign. The check of ωB97M-V, whose marks were 2 powers of ten, 50% and 85%, was missed. For the 50 with this case's charges, the mean error was −2.6, with a standard deviation of 3.1. For the 3 with this ion, the mean error was −2.3. Too few have this ligand to give an error for those.", "pKa": {"ωB97M-V": 3.0, "PBE0-D3(BJ)": 6.2, "r²SCAN-D4": 4.7, "LC-ωPBE-D3(BJ)": 6.9}, "agreement": "The 4 methods agree in sign, and span 3.9, or 130% of ωB97M-V's value. They share the structures and the model of the water, whose errors aren't in that spread.", "in_another_continuum": {"ωB97M-V in C-PCM": 2.8}}], "free_energy's_parts_kJ_per_mol": {"ωB97M-V energy in a vacuum": 1063.7, "ωB97M-V SMD solvation": 120.0, "the protons' cited hydration": -1112.5, "B3LYP-D4 nuclear motion, with spin and symmetry": -54.2, "total with no outer waters": 17.0, "ωB97M-V change to the model with outer waters": 5.1, "total with 12 outer waters": 22.1}, "species": [{"species": "[Fe(CH₃N₅)₂(OH)₂(H₂O)₂]⁺", "spin": "sextet", "spins_tried": ["sextet"], "ωB97M-V_⟨S²⟩": 8.757, "coordination_number": 6, "shape": "distorted octahedral", "opposite_each_other": ["H₂O and OH", "H₂O and ring N (like atom 1) of CH₃N₅", "OH and ring N (like atom 1) of CH₃N₅"], "bonds_to_the_centre": [{"donor": "ring N (like atom 1) of CH₃N₅", "B3LYP-D4_lengths_Å": [2.149, 2.21], "ωB97M-V_bond_orders": [0.24, 0.18]}, {"donor": "OH", "B3LYP-D4_lengths_Å": [1.876, 1.905], "ωB97M-V_bond_orders": [0.57, 0.5]}, {"donor": "H₂O", "B3LYP-D4_lengths_Å": [2.186, 2.223], "ωB97M-V_bond_orders": [0.17, 0.14]}], "ωB97M-V_charges_e": {"Fe": 1.85, "CH₃N₅, on average": 0.12, "OH, on average": -0.61, "H₂O, on average": 0.07}, "ωB97M-V_spin_on_the_centre": 4.27, "the_ligands'_movable_protons_are_on": {"ring N (like atom 1)": 2}, "most_positive_proton": {"on": "O", "ωB97M-V_charge_e": 0.435, "B3LYP-D4_bond_length_Å": 0.972}, "ωB97M-V_levels_eV": {"highest filled": -9.485, "lowest empty": -0.742}, "ωB97M-V_dipole_D": 15.97, "ωB97M-V_SMD_solvation_energy_kJ_per_mol": -323.5, "B3LYP-D4_zero_point_energy_kJ_per_mol": 541.7, "symmetry_number": 0.5, "searched": {"relaxations by the learned potential": 1232, "constitutions ranked by DFT": 128, "forms that DFT began to relax": 23}, "other_forms": [{"form": "[Fe(CH₂N₅)(CH₃N₅)(OH)(H₂O)₃]⁺", "spin": "sextet", "shape": "octahedral", "donors": {"ring N (like atom 1) of CH₂N₅": 1, "ring N (like atom 1) of CH₃N₅": 1, "H₂O": 3, "OH": 1}, "the_ligands'_movable_protons_are_on": {"ring N (like atom 1)": 1}, "free_energy_above_it_with_no_outer_waters_kJ_per_mol": {"ωB97M-V": -0.8, "PBE0-D3(BJ)": -0.7, "r²SCAN-D4": 0.1, "LC-ωPBE-D3(BJ)": 3.4}}, {"form": "[Fe(CH₃N₅)₂(OH)₂(H₂O)]⁺", "spin": "sextet", "shape": "trigonal bipyramidal", "donors": {"ring N (like atom 1) of CH₃N₅": 2, "OH": 2, "H₂O": 1}, "the_ligands'_movable_protons_are_on": {"ring N (like atom 1)": 2}, "free_energy_above_it_with_no_outer_waters_kJ_per_mol": {"ωB97M-V": 11.4, "PBE0-D3(BJ)": 3.5, "r²SCAN-D4": 6.6, "LC-ωPBE-D3(BJ)": 3.7}}], "B3LYP-D4_harmonic_wavenumbers_cm⁻¹": "19 34 65 68 75 104 123 134 142 155 159 171 183 188 194 202 210 222 231 254 262 274 293 312 322 330 362 431 436 443 501 547 585 603 605 609 624 630 645 675 702 711 733 757 762 768 769 1048 1049 1070 1074 1079 1085 1124 1131 1191 1196 1348 1351 1460 1462 1485 1490 1538 1548 1577 1612 1695 1700 3363 3378 3572 3580 3580 3641 3646 3708 3743 3790 3797 3820", "B3LYP-D4_atoms_Å": "Fe 0.000 0.000 0.000; N 2.152 -1.743 2.362; C 1.039 -1.197 2.843; N 0.123 -0.500 2.149; N -0.820 -0.102 3.030; N -0.553 -0.509 4.208; N 0.605 -1.201 4.124; H 2.272 -1.713 1.343; H 2.732 -2.335 2.947; N -0.018 -3.542 -0.102; C -1.197 -2.933 -0.203; N -1.416 -1.607 -0.176; N -2.750 -1.418 -0.279; N -3.360 -2.534 -0.367; N -2.416 -3.502 -0.323; H 0.057 -4.541 -0.265; H 0.808 -2.935 -0.162; O -0.289 0.799 -1.673; O 1.499 -1.140 -0.289; O 1.092 1.762 0.694; O -1.779 1.116 0.729; H 1.947 -1.039 -1.143; H 1.434 2.299 -0.039; H -1.840 0.953 1.694; H 0.292 0.497 -2.388; H 1.029 -1.629 4.948; H -2.666 -4.490 -0.379; H 1.857 1.582 1.266; H -2.576 0.697 0.356", "forms_compared_with_outer_waters": {"about": "Each is from its own search, and as DFT left it. Their free energies are by ωB97M-V and the learned potential's vibrations, and are unsure by about 10 kJ/mol. ", "forms": [{"form": "[Fe(CH₃N₅)₂(OH)₂(H₂O)₂]⁺", "spin": "sextet", "shape": "octahedral", "donors": {"ring N (like atom 1) of CH₃N₅": 2, "OH": 2, "H₂O": 2}, "the_ligands'_movable_protons_are_on": {"ring N (like atom 1)": 2}, "free_energy_kJ_per_mol": 0}, {"form": "[Fe(CH₂N₅)(CH₃N₅)(OH)(H₂O)₃]⁺", "spin": "sextet", "shape": "octahedral", "donors": {"ring N (like atom 1) of CH₂N₅": 1, "ring N (like atom 1) of CH₃N₅": 1, "H₂O": 3, "OH": 1}, "the_ligands'_movable_protons_are_on": {"ring N (like atom 1)": 1}, "free_energy_kJ_per_mol": 3}]}, "its_clusters_with_outer_waters": [{"hydrogen_bonds_given_to_the_outer_waters": 8, "hydrogen_bonds_taken_from_them": 6, "ωB97M-V_charge_on_them_e": 0.17, "B3LYP-D4_bonds_to_the_centre_Å": {"ring N (like atom 1) of CH₃N₅": [2.175, 2.237], "OH": [1.912, 1.928], "H₂O": [2.093, 2.165]}, "ωB97M-V_chemical_potential_less_that_with_no_outer_waters_kJ_per_mol": -15.7}], "the_first_cluster's_B3LYP-D4_atoms_Å": "Fe 0.000 0.000 0.000; N 2.887 -0.895 1.888; C 1.704 -1.197 2.459; N 0.493 -0.819 2.023; N -0.398 -1.277 2.931; N 0.195 -1.895 3.881; N 1.512 -1.863 3.613; H 2.803 -0.668 0.880; H 3.690 -1.450 2.177; N 1.427 -2.877 -1.446; C 0.198 -3.025 -0.951; N -0.566 -2.062 -0.400; N -1.736 -2.646 -0.060; N -1.734 -3.885 -0.370; N -0.538 -4.155 -0.929; H 1.966 -3.695 -1.711; H 1.881 -1.973 -1.247; O -0.640 0.728 -1.667; O 1.805 -0.300 -0.555; O 0.519 1.922 0.852; O -1.927 0.407 0.706; H 2.076 0.324 -1.260; H 0.757 2.577 0.147; H -2.281 0.177 1.588; H 0.097 0.922 -2.275; H 2.218 -2.304 4.255; H -0.294 -5.117 -1.267; H 1.283 1.928 1.487; H -2.712 0.427 0.097; O -2.588 -0.609 -2.896; H -2.431 -1.558 -2.776; H -1.804 -0.159 -2.469; O 0.913 3.692 -1.190; H -0.066 3.715 -1.355; H 1.190 4.605 -1.027; O -4.113 0.303 -0.854; H -3.687 -0.037 -1.684; H -4.532 1.144 -1.089; O -3.133 -0.494 3.101; H -2.237 -0.894 3.165; H -3.631 -1.056 2.456; O -3.731 2.212 2.936; H -3.512 1.259 3.060; H -3.826 2.569 3.832; O 3.307 -3.020 5.324; H 3.824 -3.737 4.922; H 3.970 -2.401 5.668; O -1.759 3.209 -1.384; H -1.925 3.315 -0.421; H -1.454 2.271 -1.481; O -1.782 3.523 1.427; H -1.002 2.932 1.415; H -2.457 3.044 1.962; O 2.666 1.996 2.495; H 2.983 1.072 2.443; H 2.438 2.129 3.428; O -4.275 -1.855 0.992; H -3.389 -2.128 0.661; H -4.488 -1.096 0.413; O 0.035 -6.700 -1.792; H 0.808 -7.100 -1.362; H 0.224 -6.760 -2.742; O 1.980 1.611 -2.630; H 1.728 2.468 -2.216; H 2.567 1.829 -3.369"}, {"species": "[Fe(CH₂N₅)(CH₃N₅)(OH)₂(H₂O)₂]", "spin": "sextet", "spins_tried": ["sextet"], "ωB97M-V_⟨S²⟩": 8.757, "coordination_number": 6, "shape": "octahedral", "opposite_each_other": ["H₂O and OH", "H₂O and ring N (like atom 1) of CH₃N₅", "OH and ring N (like atom 1) of CH₂N₅"], "bonds_to_the_centre": [{"donor": "ring N (like atom 1) of CH₂N₅", "B3LYP-D4_lengths_Å": [2.113], "ωB97M-V_bond_orders": [0.25]}, {"donor": "ring N (like atom 1) of CH₃N₅", "B3LYP-D4_lengths_Å": [2.154], "ωB97M-V_bond_orders": [0.24]}, {"donor": "OH", "B3LYP-D4_lengths_Å": [1.89, 1.906], "ωB97M-V_bond_orders": [0.54, 0.5]}, {"donor": "H₂O", "B3LYP-D4_lengths_Å": [2.223, 2.28], "ωB97M-V_bond_orders": [0.15, 0.13]}], "ωB97M-V_charges_e": {"Fe": 1.84, "CH₂N₅": -0.8, "CH₃N₅": 0.1, "OH, on average": -0.63, "H₂O, on average": 0.05}, "ωB97M-V_spin_on_the_centre": 4.27, "the_ligands'_movable_protons_are_on": {"ring N (like atom 1)": 1}, "most_positive_proton": {"on": "O", "ωB97M-V_charge_e": 0.431, "B3LYP-D4_bond_length_Å": 0.971}, "ωB97M-V_levels_eV": {"highest filled": -8.671, "lowest empty": -0.616}, "ωB97M-V_dipole_D": 17.46, "ωB97M-V_SMD_solvation_energy_kJ_per_mol": -203.5, "B3LYP-D4_zero_point_energy_kJ_per_mol": 506.6, "symmetry_number": 0.5, "searched": {"relaxations by the learned potential": 616, "constitutions ranked by DFT": 64, "forms that DFT began to relax": 18}, "other_forms": [{"form": "[Fe(CH₂N₅)(CH₃N₅)(OH)₂(H₂O)]", "spin": "sextet", "shape": "trigonal bipyramidal", "donors": {"ring N (like atom 1) of CH₃N₅": 1, "ring N (like atom 1) of CH₂N₅": 1, "H₂O": 1, "OH": 2}, "the_ligands'_movable_protons_are_on": {"ring N (like atom 1)": 1}, "free_energy_above_it_with_no_outer_waters_kJ_per_mol": {"ωB97M-V": 2.2, "PBE0-D3(BJ)": -7.5, "r²SCAN-D4": -2.9, "LC-ωPBE-D3(BJ)": -6.6}}, {"form": "[Fe(CH₂N₅)(CH₃N₅)(OH)₂(H₂O)]", "spin": "sextet", "shape": "trigonal bipyramidal", "donors": {"ring N (like atom 2) of CH₂N₅": 1, "ring N (like atom 1) of CH₃N₅": 1, "OH": 2, "H₂O": 1}, "the_ligands'_movable_protons_are_on": {"ring N (like atom 1)": 1}, "free_energy_above_it_with_no_outer_waters_kJ_per_mol": {"ωB97M-V": 6.6, "PBE0-D3(BJ)": 0.6, "r²SCAN-D4": 4.2, "LC-ωPBE-D3(BJ)": -1.8}}], "B3LYP-D4_harmonic_wavenumbers_cm⁻¹": "13 35 40 59 62 103 105 120 124 152 157 170 185 188 198 203 218 225 230 243 283 300 314 324 335 352 398 422 438 449 491 524 533 554 569 582 612 647 675 702 706 759 761 769 774 826 1043 1050 1063 1085 1106 1121 1126 1157 1183 1196 1338 1342 1455 1473 1486 1540 1541 1576 1578 1621 1693 3312 3396 3454 3582 3637 3638 3747 3798 3800 3802 3824", "B3LYP-D4_atoms_Å": "Fe 0.000 0.000 0.000; N -1.973 2.361 -1.781; C -0.928 1.795 -2.448; N -0.092 0.880 -1.919; N 0.836 0.643 -2.875; N 0.565 1.364 -3.914; N -0.538 2.104 -3.694; H -2.281 1.858 -0.947; H -2.702 2.772 -2.356; N 0.999 1.315 3.057; C 1.250 2.082 1.997; N 0.985 1.777 0.714; N 1.363 2.836 -0.037; N 1.841 3.762 0.699; N 1.784 3.321 1.979; H 0.753 0.337 2.849; H 1.365 1.575 3.968; O -1.758 0.529 0.447; O 2.041 -0.594 -0.825; O 0.426 -1.009 1.560; O -0.661 -1.847 -1.046; H 2.114 3.894 2.755; H -2.062 0.295 1.336; H 1.959 -0.319 -1.771; H 2.168 -1.556 -0.840; H 1.257 -1.508 1.537; H -0.345 -1.930 -1.961; H -0.361 -2.654 -0.597", "its_clusters_with_outer_waters": [{"hydrogen_bonds_given_to_the_outer_waters": 7, "hydrogen_bonds_taken_from_them": 6, "ωB97M-V_charge_on_them_e": -0.04, "B3LYP-D4_bonds_to_the_centre_Å": {"ring N (like atom 1) of CH₂N₅": [2.148], "ring N (like atom 1) of CH₃N₅": [2.174], "OH": [1.916, 1.927], "H₂O": [2.141, 2.236]}, "ωB97M-V_chemical_potential_less_that_with_no_outer_waters_kJ_per_mol": -17.6}], "the_first_cluster's_B3LYP-D4_atoms_Å": "Fe 0.000 0.000 0.000; N -1.886 1.759 -2.598; C -0.622 1.311 -2.883; N 0.225 0.771 -1.992; N 1.380 0.574 -2.665; N 1.236 0.967 -3.887; N -0.009 1.443 -4.067; H -2.267 1.376 -1.733; H -2.539 1.730 -3.386; N 2.081 0.965 2.647; C 1.758 1.935 1.789; N 0.953 1.818 0.717; N 0.933 3.027 0.116; N 1.662 3.864 0.749; N 2.196 3.211 1.800; H 1.500 0.117 2.586; H 2.555 1.204 3.513; O -1.822 0.577 0.138; O 2.123 -0.606 -0.352; O 0.162 -0.833 1.730; O -0.477 -1.877 -0.913; H 2.836 3.690 2.479; H -2.165 0.353 1.030; H 2.271 -0.296 -1.275; H 2.188 -1.589 -0.384; H -0.652 -0.708 2.257; H -0.611 -1.881 -1.903; H 0.236 -2.535 -0.738; O -3.755 -0.900 -1.114; H -3.021 -0.392 -0.682; H -3.650 -1.807 -0.790; O -0.886 -2.051 -3.553; H -1.787 -1.676 -3.744; H -0.272 -1.542 -4.103; O -1.277 2.005 -6.423; H -0.735 1.811 -5.603; H -1.003 1.341 -7.073; O -3.549 1.359 -5.068; H -2.805 1.599 -5.677; H -4.353 1.729 -5.462; O -3.409 -1.142 -3.852; H -3.573 -0.982 -2.892; H -3.492 -0.265 -4.289; O -2.422 -0.170 2.800; H -3.116 -0.814 3.012; H -2.534 0.544 3.447; O 1.331 -3.119 2.405; H 0.897 -2.238 2.203; H 2.122 -2.901 2.921; O 1.755 -3.318 -0.239; H 2.187 -4.111 -0.591; H 1.698 -3.422 0.747; O -2.549 3.226 0.652; H -2.261 2.311 0.427; H -2.116 3.774 -0.028; O -0.947 4.265 -1.607; H -0.249 3.812 -1.077; H -1.410 3.515 -2.047; O 0.603 5.120 -3.754; H 0.045 4.864 -2.982; H 0.788 6.061 -3.621; O 3.869 4.499 3.562; H 4.721 4.050 3.685; H 3.497 4.569 4.456"}], "run_times": ["a search by a learned potential (OrbMol-v2, with a cheap continuum), with single points by B3LYP-D4 in C-PCM water in PySCF (29 atoms): 2,129 s on 16 vCPUs (AMD EPYC).", "relaxation of the likeliest forms by B3LYP-D4 in C-PCM water, in PySCF, 5 runs (28 to 29 atoms): 796 to 1,759 s each on 16 vCPUs (AMD EPYC).", "a search by a learned potential (OrbMol-v2, with a cheap continuum), with single points and forces by B3LYP-D4 in C-PCM water in PySCF, 3 runs (28 to 32 atoms): 1,381 to 2,439 s each on 16 vCPUs (AMD EPYC).", "a search by a learned potential (OrbMol-v2, with a cheap continuum and a closed-shell stand-in for the centre), with single points and forces by B3LYP-D4 in C-PCM water in PySCF, 2 runs (28 to 29 atoms): 1,377 to 2,397 s each on 16 vCPUs (AMD EPYC).", "a search by a learned potential (OrbMol-v2, with a cheap continuum), with single points by B3LYP-D4 in C-PCM water in PySCF (3 atoms): 18 s on 8 vCPUs (AMD EPYC).", "relaxation of the likeliest forms by B3LYP-D4 in C-PCM water, in PySCF (3 atoms): 17 s on 4 vCPUs (AMD EPYC).", "vibrations by B3LYP-D4 in C-PCM water, in PySCF (3 atoms): 5 s on 4 vCPUs (AMD EPYC).", "def2-TZVPD single points in PySCF, in four functionals in SMD water, and in ωB97M-V also in C-PCM and a vacuum (3 atoms): 11 s on 4 vCPUs (AMD EPYC).", "def2-TZVPD single points in PySCF, in four functionals in SMD water, and in ωB97M-V also in C-PCM and a vacuum, 15 runs (25 to 29 atoms): 1,134 to 2,623 s each on 8 vCPUs (AMD EPYC, Intel Xeon).", "vibrations by B3LYP-D4 in C-PCM water, in PySCF, 6 runs (25 to 29 atoms): 949 to 1,317 s each on 32 vCPUs (AMD EPYC, Intel Xeon).", "a search of outer waters by a learned potential (OrbMol-v2, with a cheap continuum), 3 runs (64 to 65 atoms): 1,232 to 3,326 s each on 32 vCPUs (AMD EPYC, Intel Xeon).", "relaxation with outer waters by B3LYP-D4 in C-PCM water, in PySCF, 3 runs (64 to 65 atoms): 1,796 to 2,142 s each on 32 vCPUs (AMD EPYC).", "def2-TZVPD single points in PySCF, in three functionals in SMD water, 2 runs (65 atoms): 1,423 to 1,565 s each on 60 vCPUs (AMD EPYC).", "vibrations with outer waters by B3LYP-D4 in C-PCM water, in PySCF, 14 runs (64 to 65 atoms): 2,698 to 5,696 s each on 32 vCPUs (AMD EPYC, Intel Xeon).", "def2-TZVPD single points in PySCF, in three functionals in SMD water (64 atoms): 2,194 s on 32 vCPUs (Intel Xeon)."]}